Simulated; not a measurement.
{"formula": "MgO", "space_group": "Fm-3m", "property": "spin–orbit splittings at the band edges", "method": {"name": "r²SCAN with spin–orbit coupling", "program": "dft", "known_error": "In our tests on 11 semiconductors with no atom heavier than tellurium, r²SCAN's split-off energies were typically 5% under the measured ones (in Carrier and Wei, arXiv:cond-mat/0403409), while its gaps are usually too narrow, and its spin splittings have had only one test against measurement (Sakano et al., arXiv:1205.3005)."}, "notes": ["The bands, and so the gap, were made self-consistent with spin–orbit coupling, with no atom moved.", "The crystal has an inversion, which with time reversal keeps every level twofold, so no band's spins are split.", "The remaining notes are on the crystal's structure and ground state.", "The gap in r²SCAN is typically 20 to 30% too narrow, by our tests."], "caution": "The crystal's structure or ground state is in some doubt; see the notes after the results.", "values": {"r²SCAN_gap_without_the_coupling_eV": 5.68, "r²SCAN_gap_with_the_coupling_eV": 5.67, "valence_top_at": "Γ", "conduction_bottom_at": "Γ", "valence_split_off_energy_eV": 0.037, "valence_spin_splitting_meV": 0, "valence_spin_splitting_coefficient_α_eV_Å": 0, "conduction_spin_splitting_meV": 0, "conduction_spin_splitting_coefficient_α_eV_Å": 0}, "measured": ["The measured band gap is 7.83 eV, at a low temperature, taken here to be of the form with space group Fm-3m (quoted by Przeździecka et al., Nanoscale Research Letters, 2021).", "A measured gap includes the effects of vibrations and of spin–orbit coupling, which usually narrow it, and an optical one is lower again by the exciton's binding. Where the gap is indirect, a value that isn't said to be direct or indirect may be the lowest direct gap.", "Measured: band gap 7.8 eV.", "Measured: band gap 7.83 eV (rock salt)."], "structure": {"cell": {"a": 4.204}, "sites": [["Mg", "4a", 0, 0, 0], ["O", "4b", 0.5, 0.5, 0.5]], "relaxed_in": "r²SCAN", "starting_structure": "a measured one from the Crystallography Open Database"}, "ground_state": {"method": "r²SCAN", "program": "dft", "energy_above_hull_meV_per_atom": 0, "magnetic_order": "none"}, "notes_on_the_results": {"notes": ["Without the coupling, the valence edge at Γ is a threefold level. With it, the edge there is fourfold, counting spins, and a twofold level lies 37 meV lower, which is the split-off energy.", "Without the coupling, the conduction edge isn't a threefold level that lies clear of the other bands, so it gets no split-off energy.", "The remaining notes are on the crystal's structure and ground state.", "Learned potentials relaxed some other structures of this formula and put them higher, and DFT didn't calculate them, so one may still be lower."]}, "run_times": {"this_property": ["r²SCAN+SOC single point with band energies (2 atoms, 8×8×8 k-mesh, with a search for the band edges): 2 s on 4 vCPUs (Intel Xeon)."]}}